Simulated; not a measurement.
{"title": "Later ligand exchange, on β-Si₃N₄(0001) with 6.0 NH₂ and 6.0 NH per nm²: first AlMe₃ monomer binds at N–H and loses Me as CH₄; and in this step the grafted group loses Me as CH₄ to another N–H", "sort": "later ligand exchange", "process": "Steps of this sort occur in a precursor's half-cycle of atomic layer deposition. These molecules and this surface are one of many combinations that were calculated for comparison, and need not be a working process.", "equation": "N–H* + N–AlMe₂* → (N)₂AlMe* + CH₄", "notation": "A star marks what is bound to the surface. The atoms before a grafted atom count the surface's hydrogens that its ligands have taken, and it may be bonded to more. Me is methyl.", "surface": "β-Si₃N₄(0001) with 6.0 NH₂ and 6.0 NH per nm², carrying the product of N–H* + AlMe₃ → N–AlMe₂* + CH₄. Its Al atom is bonded to one N and two NH₂ of the face's own", "molecules": ["AlMe₃, trimethylaluminium (TMA)", "CH₄, methane"], "series": [{"series": "on several surfaces: first AlMe₃ monomer binds at X–H and loses Me as CH₄; and in this step the grafted group loses Me as CH₄ to another X–H", "what_changes": "the surface", "here": "β-Si₃N₄(0001) with 6.0 NH₂ and 6.0 NH per nm²"}, {"series": "on β-Si₃N₄(0001) with 6.0 NH₂ and 6.0 NH per nm²: first MMe₃ binds at N–H and loses Me as CH₄; and in this step the grafted group loses Me as CH₄ to another N–H", "what_changes": "the central atom M", "here": "Al"}, {"series": "on β-Si₃N₄(0001) with 6.0 NH₂ and 6.0 NH per nm²: first AlL₃ binds at N–H and loses L as HL; and in this step the grafted group loses L as HL to another N–H", "what_changes": "the ligand L", "here": "Me"}, {"series": "on β-Si₃N₄(0001) with 6.0 NH₂ and 6.0 NH per nm²: first a precursor of Al binds at N–H and loses Me as CH₄; and in this step the grafted group loses Me as CH₄ to another N–H", "what_changes": "the rest of the precursor", "here": "AlMe₃ monomer"}, {"series": "on β-Si₃N₄(0001) with 6.0 NH₂ and 6.0 NH per nm²: AlMe₃ monomer loses one Me after another, the first as it arrives from the gas", "what_changes": "the number of ligands already lost", "here": 1}], "method": {"slab": "The slab was cut from the bulk crystal, with five atomic planes. Its lowest layers are held at the bulk's places, and their cut bonds are capped with H. Its top was annealed with the learned potential PET-MAD-S 1.6, and r²SCAN+rVV10 then chose among several forms. The cell has r²SCAN+rVV10's own lattice constants. The crystal's own narrow channels run straight through the slab, to its held back. For this record DFT relaxed all but the 60 held atoms of the slab's 167 (AlSi₄₅C₂H₅₀N₆₉), in a periodic cell of 13.16 by 13.16 Å at 120° (1.50 nm²) that is 25 Å high. Any DFT that went into making the slab beforehand, as for its lattice constants, was done in our DFT code, another plane-wave PAW code.", "dft": "Plane-wave PAW DFT in VASP 6.6.1, with a cutoff of 500 eV, the Γ point alone, Gaussian smearing of 0.01 eV and a dipole correction. Each gas is one molecule in a box, at the same cutoff. The PAW datasets are VASP's Al, C_GW_new, H_GW, N_GW_new and Si, whose projectors are applied in real space on slabs. Structures were converged on r²SCAN+rVV10's own forces, to 0.03 eV/Å unless a doubt says otherwise, by our optimiser, in which a learned potential only chooses the next point. Each energy is then a single point from a fresh start, with its total moment held at a whole number. Where a closed shell on a slab had orbitals that polarise easily, or a narrow gap, a start with opposed moments was tried too, and a triplet if that won, if the gap was narrow or, in r²SCAN+rVV10, if one atom had filled and empty levels close together. A molecule with a small gap was tried at other total moments. Other methods began from r²SCAN+rVV10's moments, and on a slab kept an open shell's total. The lowest state is given, and that search can miss a lower one. The values in HSE06-D3(BJ), rev-vdW-DF2 and RPBE are such single points on r²SCAN+rVV10's structures, and not those methods' own minima or saddles. RPBE has no dispersion term, so can put a state that dispersion binds, as it does a large adsorbed molecule, far too high. Short launches in RPBE start each run, seed its spins, and print the charges of r²SCAN+rVV10's orbitals, which they then hold still. Their energies and forces, of which VASP can warn, aren't used.", "search": "Paths were searched with the potential PET-MAD (PET-MAD-S 1.6, learned from r²SCAN without spin), with D3(BJ) added. From 12 choices of reacting atoms it relaxed 206 poses with the bonds half made, tried to climb from 33 of them to saddles, and drove the bonds from 20 other starts, and found 44 paths, repeats included. The choices were of these sorts: at an NH₂ bonded to one Al and one Si, with that group's own hydrogen; at an NH₂ bonded to one Si, with that group's own hydrogen; at an NH bonded to two Si, with that group's own hydrogen; at an NH₂ bonded to one Al and one Si, with the proton of a neighbour, an NH bonded to two Si; at an NH bonded to two Si, with the proton of a neighbour, an NH₂ bonded to one Si. A second learned potential made 170 further searches for saddles. The path that is given began as the second potential's proposal. 4 of the lowest paths were then tried in DFT. The record gives one that runs downhill from the gas if there is one, and otherwise the lowest, preferring those without side reactions. Each saddle has a negative curvature in DFT, and was followed down on both sides. A lower path, or another reaction altogether, may exist.", "clusters": "A value “on a cluster” is the slab's in HSE06-D3(BJ), plus the named method's less HSE06-D3(BJ)'s on C2H31AlN12Si7, which is cut from each structure around the reacting atoms, with H on its 16 cut bonds. A gas is its own cluster. Those runs are PySCF's, all-electron and scalar-relativistic (X2C), with density fitting and no counterpoise correction. The functionals are in x2c-TZVPPall with added diffuse functions, and the VV10 and rVV10 terms are evaluated on densities that were converged without them. Whatever the cluster leaves out, such as most of a molecule's binding by dispersion, stays the hybrid's. As a test of the cut, the change from r²SCAN+rVV10 to HSE06-D3(BJ) in the barrier differs by 0.01 eV between cluster and slab, or 1% of that value. In six other cases, ωB97M-V's values on a cluster lay a mean 0.07 eV (6%) from its values on the whole slab in our DFT code, mostly binding more, and 0.19 eV (25%) for one adsorption.", "zero_point_terms": "They are harmonic, from the vibrations of 18 atoms at and around the reacting bonds, with all the others held. Each is for r²SCAN+rVV10's own states, and needn't suit a method whose value is between others. DFT's are from central differences of 0.03 Å, which soften the turning of an X–H, so that a free H₂'s or HF's reads up to about 200i cm⁻¹. "}, "known_errors": ["This sort of step missed our check against measurements. Against 4 measured apparent activation energies, of silanes with silica's OH and of water with Al–CH₃, with zero-point terms added, r²SCAN+rVV10 was off by 0.27 eV on average (31% of their mean size), and too low in 2. On the same structures the error was 0.26 eV (30%) in HSE06-D3(BJ), 0.28 eV (33%) in rev-vdW-DF2, 0.48 eV (56%) in RPBE. Of 5 differences over 0.3 eV between those cases, r²SCAN+rVV10 had the right sign in 3, and was off by 0.45 eV (55%) on average. One reference was measured in supercritical CO₂, and one is our slope through two measured rates. No barrier of a metal precursor, or on a nitride, was checked. As a rough test of energies, one molecule's ligand exchanges in r²SCAN+rVV10 released this share of a whole cycle's measured heat, which includes the film's condensation: 72% for Al₂O₃. These checks, and any counts of repeated searches, are from calculations in our DFT code, another code. On our DFT code's structures for 81 cases, VASP's barriers and energies differed from that code's by a mean 0.016 eV in r²SCAN+rVV10 (1.4% of their mean size), by 0.009 eV or less in HSE06-D3(BJ) and RPBE (under 1%), and by 0.031 eV in rev-vdW-DF2 (3%). In the 38 quickest of 64 cases that were repeated whole, r²SCAN+rVV10's values differed by a median 0.013 eV (1%). But three of those searches ended with another path or site, and had values up to fourfold, or 1.5 eV, apart.", "In 97 random steps of this kind, searched with one potential, a second search with twice the tries found a path more than 0.1 eV lower, or one with no barrier, in 16, where barriers averaged 0.9 eV. Three slower ones hadn't ended, and neither search can find a mechanism that wasn't among its routes.", "In our DFT code, a finer k-mesh moved barriers and reaction energies by under 0.01 eV on average (under 1%), and by 0.17 eV at most.", "Energies are electronic ones, extrapolated to no smearing, with no zero-point, thermal or entropy terms and no spin–orbit coupling. They hold for this slab and coverage, and the slab's size wasn't varied for this case."], "doubts": ["Some of these results are doubtful; see the notes after them."], "reacting_bonds": {"site_and_mechanism": "at an NH bonded to two Si, with the proton of a neighbour, an NH₂ bonded to one Si", "bonds_to_form": ["H147–C164", "Al159–N104"], "bonds_to_break": ["N141–H147", "Al159–C164"], "pairs_that_the_search_drew_together": ["H127–N141"], "bonds_free_to_break_or_stay": ["N104–H127"]}, "outcome": "One saddle was found on the path.", "values": [{"quantity": "barrier", "definition": "The energy of the saddle less that of the surface before the step. The path itself starts 0.27 eV above the latter, and no barrier between those two was calculated.", "eV": {"r²SCAN+rVV10": 0.58, "HSE06-D3(BJ)": 0.63, "rev-vdW-DF2": 0.56, "RPBE": 0.54, "ωB97M-V on a cluster": 0.8}, "agreement": "The slab's 3 methods with dispersion span 0.07 eV, or 12% of r²SCAN+rVV10's value.", "zero_point_term_to_add_eV": {"r²SCAN+rVV10": -0.08}}, {"quantity": "reverse barrier", "definition": "The energy of the saddle less that of the path's end.", "eV": {"r²SCAN+rVV10": 1.61, "HSE06-D3(BJ)": 1.65, "rev-vdW-DF2": 1.6, "RPBE": 2.06, "ωB97M-V on a cluster": 1.77}, "agreement": "The slab's 3 methods with dispersion span 0.05 eV, or 3% of r²SCAN+rVV10's value.", "zero_point_term_to_add_eV": {"r²SCAN+rVV10": -0.05}}, {"quantity": "reaction energy", "definition": "The energy of the products apart less that of the surface before the step. It's negative where the step releases energy. The surface after was relaxed from this path's end, and may not be in its lowest form.", "eV": {"r²SCAN+rVV10": -0.89, "HSE06-D3(BJ)": -0.87, "rev-vdW-DF2": -0.91, "RPBE": -1.6, "ωB97M-V on a cluster": -0.83}, "agreement": "The slab's 3 methods with dispersion agree on the sign, and span 0.04 eV, or 4% of r²SCAN+rVV10's value. RPBE, without dispersion, has the same sign as r²SCAN+rVV10.", "zero_point_term_to_add_eV": {"r²SCAN+rVV10": -0.06}}, {"quantity": "reaction energy before anything leaves", "definition": "The energy of the path's end less that of the surface before the step.", "eV": {"r²SCAN+rVV10": -1.03, "HSE06-D3(BJ)": -1.02, "rev-vdW-DF2": -1.04, "RPBE": -1.52, "ωB97M-V on a cluster": -0.97}, "agreement": "The slab's 3 methods with dispersion agree on the sign, and span 0.02 eV, or 2% of r²SCAN+rVV10's value. RPBE, without dispersion, has the same sign as r²SCAN+rVV10.", "zero_point_term_to_add_eV": {"r²SCAN+rVV10": -0.04}}, {"quantity": "desorption energy of what leaves", "definition": "The energy of the products apart less that of the path's end. It includes the surface's relaxation afterwards, and no barrier to it was searched for.", "eV": {"r²SCAN+rVV10": 0.14, "HSE06-D3(BJ)": 0.16, "rev-vdW-DF2": 0.13, "RPBE": -0.08, "ωB97M-V on a cluster": 0.14}, "agreement": "The slab's 3 methods with dispersion agree on the sign, and span 0.03 eV, or 21% of r²SCAN+rVV10's value. RPBE, without dispersion, has the opposite sign to r²SCAN+rVV10.", "zero_point_term_to_add_eV": {"r²SCAN+rVV10": -0.02}}], "rate_constants": {"about": "log₁₀ of rates in s⁻¹ over one saddle at one site, by harmonic transition-state theory. Each takes its method's energies, and r²SCAN+rVV10's quantum vibrations of the atoms that the zero-point terms cover, with those under 50 cm⁻¹ raised to that. The spread is that of the methods with dispersion. It isn't the whole error, since tunnelling, other paths, anharmonic motion and the other atoms' entropy are left out. None is given where a barrier is too low for the theory, or from a molecule that the method binds by under 3kT. They haven't been checked against measurements, and aren't rates of growth or etching.", "tables": [{"of": "From the surface before the step over the saddle.", "rates": [{"celsius": 100, "log10_per_second": {"r²SCAN+rVV10": 5.9, "HSE06-D3(BJ)": 5.2, "rev-vdW-DF2": 6.1, "RPBE": 6.4, "ωB97M-V on a cluster": 2.8}, "spread_in_decades": 3.3}, {"celsius": 200, "log10_per_second": {"r²SCAN+rVV10": 7.3, "HSE06-D3(BJ)": 6.8, "rev-vdW-DF2": 7.5, "RPBE": 7.7, "ωB97M-V on a cluster": 4.9}, "spread_in_decades": 2.6}, {"celsius": 300, "log10_per_second": {"r²SCAN+rVV10": 8.2, "HSE06-D3(BJ)": 7.8, "rev-vdW-DF2": 8.4, "RPBE": 8.5, "ωB97M-V on a cluster": 6.2}, "spread_in_decades": 2.2}, {"celsius": 400, "log10_per_second": {"r²SCAN+rVV10": 8.8, "HSE06-D3(BJ)": 8.5, "rev-vdW-DF2": 9.0, "RPBE": 9.1, "ωB97M-V on a cluster": 7.1}, "spread_in_decades": 1.9}]}, {"of": "Backwards from the path's end over the saddle. The molecule can desorb instead, so this doesn't rank gases by how readily they react.", "rates": [{"celsius": 100, "log10_per_second": {"r²SCAN+rVV10": -10.9, "HSE06-D3(BJ)": -11.5, "rev-vdW-DF2": -10.9, "RPBE": null, "ωB97M-V on a cluster": -13.2}, "spread_in_decades": 2.3}, {"celsius": 200, "log10_per_second": {"r²SCAN+rVV10": null, "HSE06-D3(BJ)": -7.1, "rev-vdW-DF2": null, "RPBE": null, "ωB97M-V on a cluster": null}}]}]}, "notes": ["A separate search over sites and conformers found no product of this equation alone that lies more than 0.05 eV below this path's.", "HSE06-D3(BJ)'s exact exchange is on VASP's coarser grid (PRECFOCK = Fast). "], "states": {"about": "All of these are r²SCAN+rVV10's, unless a key names another method. An atom's number is its place in the cell, and a bonded neighbour is any atom within about 1.3 times the sum of the covalent radii, which at a saddle can be a mere contact. Energies count from the surface before the step, with any arriving gas far away. An imaginary wavenumber is from DFT's curvature along a direction that the optimiser's model gave, so its size is roughly a lower limit. Stiff vibrations are the harmonic ones above 1300 cm⁻¹, of the atoms around the reacting bonds alone. A slab's gap and edges are those of the whole thin slab at its k-points, surface states and underside included, so they aren't the material's own. Where a molecule has no bound empty level, its LUMO is a state of its box. The dipole is the whole cell's, and is positive where its positive end is on top. Bader's charges are from VASP's smooth valence density, in basins that critic2 found, and in tests lay up to 0.23 e from those of our DFT code (about 6% of Si's, and 10% of H's). ", "in_order": [{"state": "the surface before the step", "is": "a minimum", "energy_eV": 0.0, "lengths_Å": {"H147–C164": 5.85, "Al159–N104": 3.95, "N141–H147": 1.01, "Al159–C164": 2.01, "H127–N141": 2.42, "N104–H127": 1.02}, "bonded_neighbours_Å": {"N104": "H127 1.02, Si68 1.71, Si91 1.72", "H127": "N104 1.02", "N141": "H145 1.01, H147 1.01, Si88 1.70", "H147": "N141 1.01", "Al159": "N101 1.90, N152 2.21, N133 2.30, C160 2.00, C164 2.01", "C164": "H165 1.10, H167 1.10, H166 1.10, Al159 2.01"}, "bader_charges_e": {"N104": -2.01, "H127": 0.46, "N141": -1.66, "H147": 0.45, "Al159": 2.36, "C164": -0.55}, "gap_eV": {"r²SCAN+rVV10": 3.81, "HSE06-D3(BJ)": 4.32}, "band_edges_from_the_vacuum_eV": {"r²SCAN+rVV10": {"highest_filled": -4.66, "lowest_empty": -0.85}, "HSE06-D3(BJ)": {"highest_filled": -5.25, "lowest_empty": -0.92}}, "dipole_e_Å": 0.4}, {"state": "the path's start", "is": "a minimum", "energy_eV": 0.27, "lengths_Å": {"H147–C164": 1.92, "Al159–N104": 1.93, "N141–H147": 1.04, "Al159–C164": 2.04, "H127–N141": 1.02, "N104–H127": 4.12}, "other_bonds_since_the_reactants": "N101–H136 formed, and N101–Al159, N133–H136 and N152–Al159 parted"}, {"state": "the saddle", "is": "a saddle", "energy_eV": 0.58, "lengths_Å": {"H147–C164": 1.41, "Al159–N104": 1.87, "N141–H147": 1.32, "Al159–C164": 2.16, "H127–N141": 1.02, "N104–H127": 3.86}, "angles_deg": {"N141–H147–C164": 152, "Al159–C164–H147": 73, "C164–Al159–N104": 118, "H127–N104–Al159": 70}, "imaginary_wavenumber_per_cm": 1093, "bonded_neighbours_Å": {"N104": "Si91 1.71, Si68 1.73, Al159 1.87", "H127": "N141 1.02", "N141": "H127 1.02, H145 1.03, H147 1.32, Si88 1.79", "H147": "N141 1.32", "Al159": "N133 1.81, N104 1.87, C160 1.98, C164 2.16", "C164": "H167 1.09, H166 1.09, H165 1.10, Al159 2.16"}, "bader_charges_e": {"N104": -2.32, "H127": 0.43, "N141": -1.55, "H147": 0.39, "Al159": 2.37, "C164": -0.58}, "gap_eV": {"r²SCAN+rVV10": 3.74, "HSE06-D3(BJ)": 4.26}, "dipole_e_Å": 0.54, "other_bonds_since_the_reactants": "N101–H136 formed, and N101–Al159, N133–H136 and N152–Al159 parted"}, {"state": "the path's end", "is": "a minimum", "energy_eV": -1.03, "lengths_Å": {"H147–C164": 1.09, "Al159–N104": 1.84, "N141–H147": 3.2, "Al159–C164": 5.47, "H127–N141": 1.01, "N104–H127": 2.97}, "bonded_neighbours_Å": {"N104": "Si91 1.68, Si68 1.68, Al159 1.84", "H127": "N141 1.01", "N141": "H127 1.01, H145 1.01, Si88 1.71", "H147": "C164 1.09", "Al159": "N133 1.81, N104 1.84, N150 2.07, C160 1.97, Si91 2.65", "C164": "H166 1.09, H165 1.09, H147 1.09, H167 1.09"}, "bader_charges_e": {"N104": -2.32, "H127": 0.44, "N141": -1.68, "H147": 0.02, "Al159": 2.38, "C164": 0.03}, "gap_eV": {"r²SCAN+rVV10": 3.76, "HSE06-D3(BJ)": 4.29}, "dipole_e_Å": 0.51, "other_bonds_since_the_reactants": "N101–H136 and N150–Al159 formed, and N101–Al159, N133–H136 and N152–Al159 parted"}, {"state": "the surface after the step", "is": "a minimum", "lengths_Å": {"Al159–N104": 1.84, "H127–N141": 1.01, "N104–H127": 2.96}, "stiff_vibrations_per_cm": [1583, 3425, 3499, 3587], "bonded_neighbours_Å": {"N104": "Si91 1.68, Si68 1.68, Al159 1.84", "H127": "N141 1.01", "N141": "H127 1.01, H145 1.01, Si88 1.71", "Al159": "N133 1.81, N104 1.84, N150 2.07, C160 1.97, Si91 2.65"}, "bader_charges_e": {"N104": -2.32, "H127": 0.44, "N141": -1.68, "Al159": 2.38}, "gap_eV": {"r²SCAN+rVV10": 3.77, "HSE06-D3(BJ)": 4.31}, "band_edges_from_the_vacuum_eV": {"r²SCAN+rVV10": {"highest_filled": -4.55, "lowest_empty": -0.78}, "HSE06-D3(BJ)": {"highest_filled": -5.13, "lowest_empty": -0.82}}, "dipole_e_Å": 0.5, "other_bonds_since_the_reactants": "N101–H136 and N150–Al159 formed, and N101–Al159, N133–H136 and N152–Al159 parted"}, {"state": "the leaving gas", "is": "a molecule of CH₄", "lengths_Å": {"H147–C164": 1.09}, "bonded_neighbours_Å": {"H147": "C164 1.09", "C164": "H166 1.09, H147 1.09, H165 1.09, H167 1.09"}, "bader_charges_e": {"H147": -0.01, "C164": 0.06}, "homo_lumo_gap_eV": {"r²SCAN+rVV10": 9.67, "HSE06-D3(BJ)": 10.15}}]}, "structures": {"about": "Positions in Å of the reacting groups and the atoms that hold them, with the vacuum along +z. The slab is periodic in its plane, so two bonded atoms may be printed a cell apart. The minima and saddles are r²SCAN+rVV10's.", "the path's start": "Si68 2.63 7.38 11.66; Si88 3.84 3.97 12.91; Si91 1.12 5.18 13.02; N104 2.13 6.55 13.09; H127 4.75 4.10 15.11; N133 2.17 9.08 14.41; N141 4.59 4.77 14.36; H145 5.51 5.17 14.01; H147 4.08 5.58 14.76; N150 0.04 4.91 14.34; Al159 2.25 7.32 14.86; C160 0.91 6.99 16.30; C164 3.97 7.11 15.92; H165 3.80 7.99 16.55; H166 4.06 6.28 16.64; H167 4.96 7.28 15.47", "the saddle": "Si68 2.64 7.38 11.63; Si88 3.86 4.01 12.95; Si91 1.12 5.17 13.01; N104 2.14 6.54 13.06; H127 4.29 4.19 15.23; N133 2.12 9.03 14.43; N141 4.48 4.80 14.44; H145 5.49 4.92 14.33; H147 4.13 5.99 14.86; N150 0.04 4.96 14.34; Al159 2.33 7.26 14.76; C160 1.41 6.68 16.42; C164 4.27 7.11 15.71; H165 3.91 8.12 15.98; H166 4.29 6.55 16.65; H167 5.30 7.30 15.38", "the path's end": "Si68 2.70 7.40 11.57; Si88 3.91 4.02 13.05; Si91 1.23 5.20 12.94; N104 2.26 6.53 12.94; H127 3.99 5.32 15.03; N133 1.89 8.90 14.46; N141 4.52 4.62 14.54; H145 5.49 4.91 14.49; H147 6.42 6.60 16.18; N150 0.40 5.72 14.46; Al159 1.92 7.10 14.65; C160 2.69 6.60 16.40; C164 6.72 6.59 17.23; H165 6.08 7.27 17.78; H166 6.62 5.58 17.62; H167 7.76 6.92 17.32"}, "notes_on_the_results": {"doubts": ["A rough scan along part of the path rose 0.61 eV above every state that is given. Scans can overshoot, but a higher saddle may have been missed.", "By the path's start, N133–H136 parted too. The equation doesn't show that, and the energies include it.", "The path starts where N104–H127 parted already. No path up to there was converged, so a higher saddle may come first."]}, "run_times": ["search for the lowest product with the learned potential PET-MAD and D3(BJ), 2 runs (167 to 172 atoms): 757 to 803 s each on 16 vCPUs (AMD EPYC).", "first guesses at the step's saddles with the learned potential PET-MAD and D3(BJ), 2 runs (167 to 172 atoms): 481 to 880 s each on 16 vCPUs (AMD EPYC, Intel Xeon).", "relaxations with a learned potential, and not DFT, 2 runs (162 to 167 atoms): 15 to 61 s each on one shared H100.", "checks of the proposed structures with the learned potential PET-MAD and D3(BJ), 3 runs (167 to 172 atoms): 57 to 147 s each on 8 vCPUs (AMD EPYC).", "search for the step's paths with the learned potential PET-MAD and D3(BJ) (167 atoms): 4,349 s on 16 vCPUs (Intel Xeon).", "searches for saddles and their ends with a learned potential, and not DFT, 3 runs (167 atoms): 43 to 268 s each on one shared H100.", "single points of a molecule or a capped cluster in HSE06-D3(BJ), ωB97M-V, r²SCAN+rVV10, in a triple-zeta basis, in PySCF, 4 runs (48 to 53 atoms): 543 to 1,470 s each on 32 vCPUs (AMD EPYC, Intel Xeon).", "single points of a molecule or a capped cluster in HSE06-D3(BJ), ωB97M-V, r²SCAN+rVV10, in a triple-zeta basis, in PySCF (5 atoms): 13 s on 8 vCPUs (Intel Xeon)."]}